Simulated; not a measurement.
{"material": "amorphous Zr₀.₆Ca₀.₄O₁.₆ on GaN", "family": "amorphous insulators on GaN and silicon carbide", "design": {"channel": "GaN", "host": "Zr", "guest": "Ca", "share": 0.4, "nitrogen": 0}, "what": "one periodic stack of amorphous Zr₀.₆Ca₀.₄O₁.₆ and GaN(0001), with two interfaces", "formula": "Ca17Ga120Zr25H18N120O76", "method": "Quenched from the melt with the learned potential PET-MAD, and partly relaxed in r²SCAN with the channel's inner planes held. The barriers use this stack's line-up, HSE06 edges for the channel, and dielectric-dependent PBE0 edges for the vibrating glass. The channel is two mirrored halves, whose backs are capped with hydrogen and face each other across a gap.", "check_against_measurements": {"summary": "Barriers for holes were compared with 18 photoemission values from three groups, mostly of simple oxides on GaN. A change of insulator within one group's values was 0.63 eV off, against 1.03 eV for predicting no change, but among the metal oxides alone it was hardly better than predicting no change. Barriers for electrons failed the same check (1.6 eV off, no better than no change), and oxynitrides, the interface's own dipole and the other properties are unchecked.", "properties": {"barrier for holes": {"bar": "missed, with an error in a change of 0.63 eV, where 0.5 was allowed and predicting no change gives 1.03", "least_change_taken_as_resolved": "0.65 eV"}}, "failed": {"barrier for electrons": "an error in a change of 1.63 eV, against a bar of 0.50 and 1.60 for predicting no change"}}, "known_limit": "Against 12 measured cases on GaN and SiC, ten of this method's conduction edges were within about 0.8 eV, as often high as low. MgO's was about 3 eV too low, and that of an oxide of Al and Ti 1.5 eV too high. So a change in the barrier for electrons between insulators was no better than predicting none.", "caveats": ["By our own rule, a cell is partly crystallised if its cations' strongest Bragg peak is over half a perfect crystal's. Glassy ones have 0.15 to 0.4 of it, and some lie between.", "The hybrid's gaps of these glasses can miss those of real films by about 2 eV either way. Silica's is 9.9 eV against a measured 8.9 (Afanas'ev and Stesmans, 2000), and MgO's barriers on GaN are 2.3 eV for holes and 0.1 for electrons, against a measured 1.2 and 2.8 (Supardan and colleagues, 2019)."], "against_photoemission": "This very pair wasn't compared. In the check's ZrO₂ on GaN, the insulator's conduction edge over the channel's valence edge is 0.32 eV below one group's measured value, and the barrier for holes is 0.75 eV above one group's measured value. This design may miss by another amount.", "quench_ps": 13.8, "partly_crystallised": false, "strongest_bragg_peak_of_the_cations": 0.312, "barriers_ev": {"electrons": 1.659, "holes": 0.982}, "r2scan_gap_at_one_k_point_ev": 2.405, "largest_force_left_ev_angstrom": 0.038, "structure_from_learned_potential": {"lattice_angstrom": [[9.567, 5.524, 0.0], [-9.567, 5.524, 0.0], [0.0, 0.0, 46.191]], "sites_fractional": [["Ga", 0.0042, 0.5017, 0.6095], ["Ga", 0.1712, 0.8431, 0.6053], ["Ga", 0.0066, 0.0076, 0.6062], ["Ga", 0.1735, 0.3367, 0.6104], ["Ga", 0.336, 0.6719, 0.6084], ["Ga", 0.3392, 0.1766, 0.6087], ["Ga", 0.5054, 0.5046, 0.5979], ["Ga", 0.6706, 0.84, 0.6075], ["Ga", 0.5039, 0.0047, 0.6101], ["Ga", 0.6711, 0.3341, 0.61], ["Ga", 0.8391, 0.6679, 0.6066], ["Ga", 0.8356, 0.1679, 0.6085], ["N", 0.1685, 0.6702, 0.594], ["N", 0.3411, 0.0095, 0.594], ["N", 0.1728, 0.1737, 0.5935], ["N", 0.3372, 0.5055, 0.5937], ["N", 0.5029, 0.8376, 0.5945], ["N", 0.5096, 0.3391, 0.5929], ["N", 0.6731, 0.6732, 0.593], ["N", 0.8364, 0.0037, 0.5932], ["N", 0.6692, 0.169, 0.5942], ["N", 0.8368, 0.4998, 0.5946], ["N", 0.0017, 0.8368, 0.5927], ["N", 0.0054, 0.3361, 0.5952], ["Ga", 0.1661, 0.6665, 0.5516], ["Ga", 0.3354, 0.0017, 0.5516], ["Ga", 0.1678, 0.168, 0.5515], ["Ga", 0.3307, 0.5002, 0.5506], ["Ga", 0.5002, 0.8345, 0.5519], ["Ga", 0.5013, 0.3312, 0.5504], ["Ga", 0.6699, 0.67, 0.55], ["Ga", 0.8339, 0.0012, 0.5512], ["Ga", 0.6668, 0.1665, 0.5521], ["Ga", 0.8337, 0.4989, 0.552], ["Ga", 0.0005, 0.8341, 0.5508], ["Ga", 0.0005, 0.3335, 0.5524], ["N", 0.0, 0.5, 0.5373], ["N", 0.1667, 0.8333, 0.5373], ["N", 0.0, 0.0, 0.5373], ["N", 0.1667, 0.3333, 0.5373], ["N", 0.3333, 0.6667, 0.5373], ["N", 0.3333, 0.1667, 0.5373], ["N", 0.5, 0.5, 0.5373], ["N", 0.6667, 0.8333, 0.5373], ["N", 0.5, 0.0, 0.5373], ["N", 0.6667, 0.3333, 0.5373], ["N", 0.8333, 0.6667, 0.5373], ["N", 0.8333, 0.1667, 0.5373], ["Ga", 0.0, 0.5, 0.495], ["Ga", 0.1667, 0.8333, 0.495], ["Ga", 0.0, 0.0, 0.495], ["Ga", 0.1667, 0.3333, 0.495], ["Ga", 0.3333, 0.6667, 0.495], ["Ga", 0.3333, 0.1667, 0.495], ["Ga", 0.5, 0.5, 0.495], ["Ga", 0.6667, 0.8333, 0.495], ["Ga", 0.5, 0.0, 0.495], ["Ga", 0.6667, 0.3333, 0.495], ["Ga", 0.8333, 0.6667, 0.495], ["Ga", 0.8333, 0.1667, 0.495], ["N", 0.1667, 0.6667, 0.4811], ["N", 0.3333, 1.0, 0.4811], ["N", 0.1667, 0.1667, 0.4811], ["N", 0.3333, 0.5, 0.4811], ["N", 0.5, 0.8333, 0.4811], ["N", 0.5, 0.3333, 0.4811], ["N", 0.6667, 0.6667, 0.4811], ["N", 0.8333, 1.0, 0.4811], ["N", 0.6667, 0.1667, 0.4811], ["N", 0.8333, 0.5, 0.4811], ["N", 0.0, 0.8333, 0.4811], ["N", 1.0, 0.3333, 0.4811], ["Ga", 0.1667, 0.6667, 0.4387], ["Ga", 0.3333, 1.0, 0.4387], ["Ga", 0.1667, 0.1667, 0.4387], ["Ga", 0.3333, 0.5, 0.4387], ["Ga", 0.5, 0.8333, 0.4387], ["Ga", 0.5, 0.3333, 0.4387], ["Ga", 0.6667, 0.6667, 0.4387], ["Ga", 0.8333, 1.0, 0.4387], ["Ga", 0.6667, 0.1667, 0.4387], ["Ga", 0.8333, 0.5, 0.4387], ["Ga", 0.0, 0.8333, 0.4387], ["Ga", 1.0, 0.3333, 0.4387], ["N", 0.0, 0.5, 0.4249], ["N", 0.1667, 0.8333, 0.4249], ["N", 0.0, 0.0, 0.4249], ["N", 0.1667, 0.3333, 0.4249], ["N", 0.3333, 0.6667, 0.4249], ["N", 0.3333, 0.1667, 0.4249], ["N", 0.5, 0.5, 0.4249], ["N", 0.6667, 0.8333, 0.4249], ["N", 0.5, 0.0, 0.4249], ["N", 0.6667, 0.3333, 0.4249], ["N", 0.8333, 0.6667, 0.4249], ["N", 0.8333, 0.1667, 0.4249], ["Ga", 0.0, 0.5, 0.3825], ["Ga", 0.1667, 0.8333, 0.3825], ["Ga", 0.0, 0.0, 0.3825], ["Ga", 0.1667, 0.3333, 0.3825], ["Ga", 0.3333, 0.6667, 0.3825], ["Ga", 0.3333, 0.1667, 0.3825], ["Ga", 0.5, 0.5, 0.3825], ["Ga", 0.6667, 0.8333, 0.3825], ["Ga", 0.5, 0.0, 0.3825], ["Ga", 0.6667, 0.3333, 0.3825], ["Ga", 0.8333, 0.6667, 0.3825], ["Ga", 0.8333, 0.1667, 0.3825], ["N", 0.1667, 0.6667, 0.3687], ["N", 0.3333, 1.0, 0.3687], ["N", 0.1667, 0.1667, 0.3687], ["N", 0.3333, 0.5, 0.3687], ["N", 0.5, 0.8333, 0.3687], ["N", 0.5, 0.3333, 0.3687], ["N", 0.6667, 0.6667, 0.3687], ["N", 0.8333, 1.0, 0.3687], ["N", 0.6667, 0.1667, 0.3687], ["N", 0.8333, 0.5, 0.3687], ["N", 0.0, 0.8333, 0.3687], ["N", 1.0, 0.3333, 0.3687], ["H", 0.3333, 1.0, 0.3466], ["H", 0.1667, 0.1667, 0.3466], ["H", 0.3333, 0.5, 0.3466], ["H", 0.5, 0.8333, 0.3466], ["H", 0.6667, 0.6667, 0.3466], ["H", 0.6667, 0.1667, 0.3466], ["H", 0.8333, 0.5, 0.3466], ["H", 0.0, 0.8333, 0.3466], ["H", 1.0, 0.3333, 0.3466], ["Ga", 0.995, 0.4955, 0.0019], ["Ga", 0.1641, 0.8305, 0.0004], ["Ga", 0.9939, 0.9982, 0.0003], ["Ga", 0.1641, 0.3289, 0.9993], ["Ga", 0.3294, 0.6622, 0.0012], ["Ga", 0.3292, 0.1618, 0.0001], ["Ga", 0.4962, 0.4955, 0.9995], ["Ga", 0.6638, 0.8307, 0.0017], ["Ga", 0.498, 0.9977, 0.0004], ["Ga", 0.6608, 0.3281, 0.0002], ["Ga", 0.8299, 0.661, 0.999], ["Ga", 0.8295, 0.166, 0.0011], ["N", 0.1621, 0.6636, 0.0146], ["N", 0.3296, 0.997, 0.0142], ["N", 0.1636, 0.1621, 0.0139], ["N", 0.3311, 0.4955, 0.0138], ["N", 0.4963, 0.8299, 0.0139], ["N", 0.495, 0.3293, 0.0135], ["N", 0.6635, 0.6619, 0.0136], ["N", 0.8291, 0.9982, 0.0149], ["N", 0.6624, 0.1649, 0.0144], ["N", 0.8277, 0.4953, 0.0142], ["N", 0.9954, 0.83, 0.0126], ["N", 0.9993, 0.3311, 0.0138], ["Ga", 0.1662, 0.6666, 0.0566], ["Ga", 0.333, 0.9999, 0.0562], ["Ga", 0.1665, 0.1662, 0.056], ["Ga", 0.3332, 0.499, 0.0561], ["Ga", 0.4996, 0.8332, 0.0563], ["Ga", 0.4993, 0.3329, 0.056], ["Ga", 0.6664, 0.6657, 0.056], ["Ga", 0.8332, 1.0, 0.0566], ["Ga", 0.6661, 0.1666, 0.0564], ["Ga", 0.8324, 0.4996, 0.0563], ["Ga", 0.9993, 0.8328, 0.0557], ["Ga", 0.0005, 0.3329, 0.0562], ["N", 0.0, 0.5, 0.0701], ["N", 0.1667, 0.8333, 0.0701], ["N", 0.0, 0.0, 0.0701], ["N", 0.1667, 0.3333, 0.0701], ["N", 0.3333, 0.6667, 0.0701], ["N", 0.3333, 0.1667, 0.0701], ["N", 0.5, 0.5, 0.0701], ["N", 0.6667, 0.8333, 0.0701], ["N", 0.5, 0.0, 0.0701], ["N", 0.6667, 0.3333, 0.0701], ["N", 0.8333, 0.6667, 0.0701], ["N", 0.8333, 0.1667, 0.0701], ["Ga", 0.0, 0.5, 0.1125], ["Ga", 0.1667, 0.8333, 0.1125], ["Ga", 0.0, 0.0, 0.1125], ["Ga", 0.1667, 0.3333, 0.1125], ["Ga", 0.3333, 0.6667, 0.1125], ["Ga", 0.3333, 0.1667, 0.1125], ["Ga", 0.5, 0.5, 0.1125], ["Ga", 0.6667, 0.8333, 0.1125], ["Ga", 0.5, 0.0, 0.1125], ["Ga", 0.6667, 0.3333, 0.1125], ["Ga", 0.8333, 0.6667, 0.1125], ["Ga", 0.8333, 0.1667, 0.1125], ["N", 0.1667, 0.6667, 0.1263], ["N", 0.3333, 1.0, 0.1263], ["N", 0.1667, 0.1667, 0.1263], ["N", 0.3333, 0.5, 0.1263], ["N", 0.5, 0.8333, 0.1263], ["N", 0.5, 0.3333, 0.1263], ["N", 0.6667, 0.6667, 0.1263], ["N", 0.8333, 1.0, 0.1263], ["N", 0.6667, 0.1667, 0.1263], ["N", 0.8333, 0.5, 0.1263], ["N", 0.0, 0.8333, 0.1263], ["N", 1.0, 0.3333, 0.1263], ["Ga", 0.1667, 0.6667, 0.1687], ["Ga", 0.3333, 1.0, 0.1687], ["Ga", 0.1667, 0.1667, 0.1687], ["Ga", 0.3333, 0.5, 0.1687], ["Ga", 0.5, 0.8333, 0.1687], ["Ga", 0.5, 0.3333, 0.1687], ["Ga", 0.6667, 0.6667, 0.1687], ["Ga", 0.8333, 1.0, 0.1687], ["Ga", 0.6667, 0.1667, 0.1687], ["Ga", 0.8333, 0.5, 0.1687], ["Ga", 0.0, 0.8333, 0.1687], ["Ga", 1.0, 0.3333, 0.1687], ["N", 0.0, 0.5, 0.1825], ["N", 0.1667, 0.8333, 0.1825], ["N", 0.0, 0.0, 0.1825], ["N", 0.1667, 0.3333, 0.1825], ["N", 0.3333, 0.6667, 0.1825], ["N", 0.3333, 0.1667, 0.1825], ["N", 0.5, 0.5, 0.1825], ["N", 0.6667, 0.8333, 0.1825], ["N", 0.5, 0.0, 0.1825], ["N", 0.6667, 0.3333, 0.1825], ["N", 0.8333, 0.6667, 0.1825], ["N", 0.8333, 0.1667, 0.1825], ["Ga", 0.0, 0.5, 0.2249], ["Ga", 0.1667, 0.8333, 0.2249], ["Ga", 0.0, 0.0, 0.2249], ["Ga", 0.1667, 0.3333, 0.2249], ["Ga", 0.3333, 0.6667, 0.2249], ["Ga", 0.3333, 0.1667, 0.2249], ["Ga", 0.5, 0.5, 0.2249], ["Ga", 0.6667, 0.8333, 0.2249], ["Ga", 0.5, 0.0, 0.2249], ["Ga", 0.6667, 0.3333, 0.2249], ["Ga", 0.8333, 0.6667, 0.2249], ["Ga", 0.8333, 0.1667, 0.2249], ["N", 0.1667, 0.6667, 0.2388], ["N", 0.3333, 1.0, 0.2388], ["N", 0.1667, 0.1667, 0.2388], ["N", 0.3333, 0.5, 0.2388], ["N", 0.5, 0.8333, 0.2388], ["N", 0.5, 0.3333, 0.2388], ["N", 0.6667, 0.6667, 0.2388], ["N", 0.8333, 1.0, 0.2388], ["N", 0.6667, 0.1667, 0.2388], ["N", 0.8333, 0.5, 0.2388], ["N", 0.0, 0.8333, 0.2388], ["N", 1.0, 0.3333, 0.2388], ["H", 0.3333, 1.0, 0.2608], ["H", 0.1667, 0.1667, 0.2608], ["H", 0.3333, 0.5, 0.2608], ["H", 0.5, 0.8333, 0.2608], ["H", 0.6667, 0.6667, 0.2608], ["H", 0.6667, 0.1667, 0.2608], ["H", 0.8333, 0.5, 0.2608], ["H", 0.0, 0.8333, 0.2608], ["H", 1.0, 0.3333, 0.2608], ["O", 0.1731, 0.3118, 0.96], ["Ca", 0.3207, 0.491, 0.9303], ["O", 0.0194, 0.5394, 0.7619], ["O", 0.308, 0.4647, 0.7443], ["O", 0.5105, 0.6219, 0.696], ["O", 0.4283, 0.1742, 0.7738], ["Zr", 0.01, 0.509, 0.8072], ["O", 0.8127, 0.6364, 0.9588], ["O", 0.8482, 0.7454, 0.8643], ["O", 0.5832, 0.9659, 0.796], ["O", 0.0033, 0.6916, 0.8111], ["O", 0.6611, 0.9853, 0.9043], ["Zr", 0.4204, 0.822, 0.8221], ["Zr", 0.1558, 0.6416, 0.9381], ["Zr", 0.3402, 0.9786, 0.9351], ["O", 0.7755, 0.4327, 0.8073], ["O", 0.9821, 0.0172, 0.9607], ["O", 0.1761, 0.8242, 0.96], ["Ca", 0.7396, 0.185, 0.8099], ["Ca", 0.0138, 0.3058, 0.6739], ["O", 0.5067, 0.4253, 0.8313], ["Ca", 0.2596, 0.6381, 0.761], ["O", 0.8853, 0.9813, 0.8244], ["Zr", 0.4818, 0.8006, 0.8861], ["O", 0.214, 0.0558, 0.7167], ["O", 0.1596, 0.9904, 0.9148], ["Zr", 0.1718, 0.7058, 0.6668], ["Zr", 0.0416, 0.1636, 0.8074], ["Ca", 0.8321, 0.5119, 0.6797], ["O", 0.2207, 0.6276, 0.809], ["Zr", 0.8212, 0.9709, 0.7305], ["O", 0.7852, 0.7319, 0.8019], ["Ca", 0.912, 0.3163, 0.7458], ["O", 0.1413, 0.0275, 0.8196], ["O", 0.5015, 0.4916, 0.9584], ["O", 0.6899, 0.2498, 0.7598], ["O", 0.1108, 0.8514, 0.8644], ["O", 0.1431, 0.2941, 0.8382], ["O", 0.6607, 0.4917, 0.9123], ["Zr", 0.5825, 0.3137, 0.7342], ["O", 0.8402, 0.0317, 0.7716], ["O", 0.8385, 0.322, 0.6994], ["O", 0.2963, 0.8738, 0.7561], ["O", 0.6776, 0.8284, 0.9614], ["Ca", 0.404, 0.4138, 0.6687], ["O", 0.8242, 0.841, 0.9142], ["O", 0.3697, 0.2222, 0.6464], ["O", 0.6813, 0.8331, 0.6475], ["O", 0.533, 0.1534, 0.7063], ["O", 0.0542, 0.8638, 0.7621], ["Ca", 0.5079, 0.8158, 0.6778], ["Ca", 0.7612, 0.4837, 0.8578], ["O", 0.5978, 0.8306, 0.8472], ["Ca", 0.3541, 0.5028, 0.8289], ["O", 0.4612, 0.9578, 0.8636], ["O", 0.3105, 0.8073, 0.911], ["Ca", 0.5337, 0.0168, 0.7483], ["Zr", 0.9636, 0.829, 0.8279], ["Zr", 0.6681, 0.669, 0.9355], ["O", 0.5183, 0.6679, 0.9098], ["O", 0.6956, 0.507, 0.7187], ["Zr", 0.1391, 0.1534, 0.9332], ["Zr", 0.2427, 0.0, 0.7842], ["O", 0.1475, 0.5122, 0.9075], ["Ca", 0.3438, 0.055, 0.6742], ["Zr", 0.1481, 0.8539, 0.7257], ["O", 0.3305, 0.1557, 0.9586], ["Ca", 0.3155, 0.0512, 0.8563], ["Ca", 0.8509, 0.6249, 0.7685], ["O", 0.5155, 0.0122, 0.6504], ["Zr", 0.9878, 0.8153, 0.8992], ["Zr", 0.8164, 0.4605, 0.9339], ["O", 0.4824, 0.9963, 0.9612], ["O", 0.6794, 0.325, 0.6501], ["Zr", 0.6402, 0.146, 0.878], ["O", 0.8896, 0.8693, 0.7064], ["O", 0.1746, 0.1749, 0.7741], ["O", 0.0303, 0.6928, 0.6988], ["O", 0.3279, 0.6821, 0.6481], ["O", 0.8272, 0.1629, 0.6484], ["O", 0.3192, 0.3027, 0.9113], ["Zr", 0.69, 0.8416, 0.7952], ["O", 0.9828, 0.6394, 0.9108], ["O", 0.7962, 0.1523, 0.8563], ["Zr", 0.5662, 0.3423, 0.8031], ["O", 0.1794, 0.8605, 0.6453], ["O", 0.2992, 0.6342, 0.9622], ["O", 0.6504, 0.3326, 0.9595], ["O", 0.3402, 0.6682, 0.8582], ["O", 0.3052, 0.83, 0.6985], ["O", 0.8333, 0.6702, 0.6467], ["Zr", 0.8056, 0.0141, 0.9373], ["Zr", 0.8529, 0.843, 0.6644], ["O", 0.3205, 0.9342, 0.8153], ["O", 0.582, 0.4593, 0.7677], ["O", 0.4763, 0.6968, 0.7963], ["O", 0.2012, 0.3613, 0.6492], ["O", 0.414, 0.339, 0.716], ["O", 0.0015, 0.003, 0.6458], ["O", 0.7808, 0.3299, 0.9005], ["O", 0.9795, 0.4977, 0.9613], ["O", 0.5907, 0.2303, 0.8438], ["O", 0.9686, 0.4751, 0.8506], ["Ca", 0.8025, 0.9531, 0.869], ["O", 0.0208, 0.192, 0.7205], ["Zr", 0.2145, 0.2385, 0.7341], ["Zr", 0.5223, 0.562, 0.7345], ["Zr", 0.4867, 0.3157, 0.9305], ["O", 0.8128, 0.1571, 0.9618], ["O", 0.9759, 0.1302, 0.9083], ["O", 0.9689, 0.3007, 0.7955], ["Zr", 0.6833, 0.1734, 0.6747], ["Ca", 0.1437, 0.6628, 0.8696], ["O", 0.4713, 0.149, 0.9074], ["Ca", 0.0044, 0.3203, 0.8763], ["O", 0.6638, 0.7765, 0.7499], ["O", 0.6831, 0.003, 0.7094], ["O", 0.0161, 0.5143, 0.6501]]}, "structure_after_r2scan": {"lattice_angstrom": [[9.567, 5.524, 0.0], [-9.567, 5.524, 0.0], [0.0, 0.0, 46.191]], "sites_fractional": [["Ga", 0.0044, 0.5009, 0.6094], ["Ga", 0.1713, 0.8415, 0.6056], ["Ga", 0.0057, 0.0053, 0.6064], ["Ga", 0.1735, 0.3359, 0.61], ["Ga", 0.3361, 0.6709, 0.6083], ["Ga", 0.3388, 0.1745, 0.6087], ["Ga", 0.5055, 0.5038, 0.5977], ["Ga", 0.6705, 0.8386, 0.6071], ["Ga", 0.5042, 0.0037, 0.6099], ["Ga", 0.6714, 0.3328, 0.6099], ["Ga", 0.8386, 0.666, 0.6064], ["Ga", 0.8355, 0.1665, 0.6083], ["N", 0.1688, 0.6695, 0.5938], ["N", 0.3408, 0.0078, 0.5939], ["N", 0.172, 0.1715, 0.5935], ["N", 0.3373, 0.5049, 0.5934], ["N", 0.503, 0.8368, 0.5943], ["N", 0.5094, 0.338, 0.5929], ["N", 0.6732, 0.6721, 0.5927], ["N", 0.8367, 0.0027, 0.593], ["N", 0.6693, 0.1679, 0.5941], ["N", 0.837, 0.4988, 0.5943], ["N", 0.0019, 0.8354, 0.5927], ["N", 0.0052, 0.3352, 0.595], ["Ga", 0.1661, 0.6665, 0.5517], ["Ga", 0.3353, 0.0015, 0.5518], ["Ga", 0.1675, 0.1676, 0.5516], ["Ga", 0.3306, 0.5003, 0.5506], ["Ga", 0.5001, 0.8345, 0.5519], ["Ga", 0.5014, 0.3308, 0.5505], ["Ga", 0.6701, 0.6701, 0.5501], ["Ga", 0.8341, 0.0012, 0.5513], ["Ga", 0.6668, 0.1664, 0.5521], ["Ga", 0.8338, 0.4988, 0.5519], ["Ga", 0.0006, 0.834, 0.5509], ["Ga", 0.0004, 0.3334, 0.5524], ["N", 0.0, 0.5, 0.5373], ["N", 0.1667, 0.8333, 0.5373], ["N", 0.0, 0.0, 0.5373], ["N", 0.1667, 0.3333, 0.5373], ["N", 0.3333, 0.6667, 0.5373], ["N", 0.3333, 0.1667, 0.5373], ["N", 0.5, 0.5, 0.5373], ["N", 0.6667, 0.8333, 0.5373], ["N", 0.5, 0.0, 0.5373], ["N", 0.6667, 0.3333, 0.5373], ["N", 0.8333, 0.6667, 0.5373], ["N", 0.8333, 0.1667, 0.5373], ["Ga", 0.0, 0.5, 0.495], ["Ga", 0.1667, 0.8333, 0.495], ["Ga", 0.0, 0.0, 0.495], ["Ga", 0.1667, 0.3333, 0.495], ["Ga", 0.3333, 0.6667, 0.495], ["Ga", 0.3333, 0.1667, 0.495], ["Ga", 0.5, 0.5, 0.495], ["Ga", 0.6667, 0.8333, 0.495], ["Ga", 0.5, 0.0, 0.495], ["Ga", 0.6667, 0.3333, 0.495], ["Ga", 0.8333, 0.6667, 0.495], ["Ga", 0.8333, 0.1667, 0.495], ["N", 0.1667, 0.6667, 0.4811], ["N", 0.3333, 1.0, 0.4811], ["N", 0.1667, 0.1667, 0.4811], ["N", 0.3333, 0.5, 0.4811], ["N", 0.5, 0.8333, 0.4811], ["N", 0.5, 0.3333, 0.4811], ["N", 0.6667, 0.6667, 0.4811], ["N", 0.8333, 1.0, 0.4811], ["N", 0.6667, 0.1667, 0.4811], ["N", 0.8333, 0.5, 0.4811], ["N", 0.0, 0.8333, 0.4811], ["N", 1.0, 0.3333, 0.4811], ["Ga", 0.1667, 0.6667, 0.4387], ["Ga", 0.3333, 1.0, 0.4387], ["Ga", 0.1667, 0.1667, 0.4387], ["Ga", 0.3333, 0.5, 0.4387], ["Ga", 0.5, 0.8333, 0.4387], ["Ga", 0.5, 0.3333, 0.4387], ["Ga", 0.6667, 0.6667, 0.4387], ["Ga", 0.8333, 1.0, 0.4387], ["Ga", 0.6667, 0.1667, 0.4387], ["Ga", 0.8333, 0.5, 0.4387], ["Ga", 0.0, 0.8333, 0.4387], ["Ga", 1.0, 0.3333, 0.4387], ["N", 0.0, 0.5, 0.4249], ["N", 0.1667, 0.8333, 0.4249], ["N", 0.0, 0.0, 0.4249], ["N", 0.1667, 0.3333, 0.4249], ["N", 0.3333, 0.6667, 0.4249], ["N", 0.3333, 0.1667, 0.4249], ["N", 0.5, 0.5, 0.4249], ["N", 0.6667, 0.8333, 0.4249], ["N", 0.5, 0.0, 0.4249], ["N", 0.6667, 0.3333, 0.4249], ["N", 0.8333, 0.6667, 0.4249], ["N", 0.8333, 0.1667, 0.4249], ["Ga", 0.0, 0.5, 0.3825], ["Ga", 0.1667, 0.8333, 0.3825], ["Ga", 0.0, 0.0, 0.3825], ["Ga", 0.1667, 0.3333, 0.3825], ["Ga", 0.3333, 0.6667, 0.3825], ["Ga", 0.3333, 0.1667, 0.3825], ["Ga", 0.5, 0.5, 0.3825], ["Ga", 0.6667, 0.8333, 0.3825], ["Ga", 0.5, 0.0, 0.3825], ["Ga", 0.6667, 0.3333, 0.3825], ["Ga", 0.8333, 0.6667, 0.3825], ["Ga", 0.8333, 0.1667, 0.3825], ["N", 0.1667, 0.6667, 0.3687], ["N", 0.3333, 1.0, 0.3687], ["N", 0.1667, 0.1667, 0.3687], ["N", 0.3333, 0.5, 0.3687], ["N", 0.5, 0.8333, 0.3687], ["N", 0.5, 0.3333, 0.3687], ["N", 0.6667, 0.6667, 0.3687], ["N", 0.8333, 1.0, 0.3687], ["N", 0.6667, 0.1667, 0.3687], ["N", 0.8333, 0.5, 0.3687], ["N", 0.0, 0.8333, 0.3687], ["N", 1.0, 0.3333, 0.3687], ["H", 0.3333, 1.0, 0.3466], ["H", 0.1667, 0.1667, 0.3466], ["H", 0.3333, 0.5, 0.3466], ["H", 0.5, 0.8333, 0.3466], ["H", 0.6667, 0.6667, 0.3466], ["H", 0.6667, 0.1667, 0.3466], ["H", 0.8333, 0.5, 0.3466], ["H", 0.0, 0.8333, 0.3466], ["H", 1.0, 0.3333, 0.3466], ["Ga", 0.9943, 0.496, 0.0013], ["Ga", 0.1635, 0.8308, 0.0001], ["Ga", 0.9931, 0.9983, 0.9999], ["Ga", 0.1637, 0.329, 0.9992], ["Ga", 0.3281, 0.6622, 0.0009], ["Ga", 0.3287, 0.1621, 0.9999], ["Ga", 0.4956, 0.496, 0.9993], ["Ga", 0.6633, 0.831, 0.0013], ["Ga", 0.4971, 0.9977, 0.0], ["Ga", 0.6604, 0.3287, 0.9999], ["Ga", 0.829, 0.6614, 0.9985], ["Ga", 0.8291, 0.166, 0.0007], ["N", 0.1614, 0.6638, 0.0144], ["N", 0.3293, 0.9973, 0.0141], ["N", 0.163, 0.1621, 0.0139], ["N", 0.3307, 0.496, 0.0138], ["N", 0.4957, 0.8299, 0.0137], ["N", 0.4947, 0.3298, 0.0134], ["N", 0.6632, 0.6625, 0.0134], ["N", 0.8285, 0.9984, 0.0147], ["N", 0.662, 0.1651, 0.0142], ["N", 0.8272, 0.4957, 0.0139], ["N", 0.9948, 0.8302, 0.0125], ["N", 0.9987, 0.3315, 0.0137], ["Ga", 0.1661, 0.6666, 0.0564], ["Ga", 0.3329, 0.9999, 0.0561], ["Ga", 0.1664, 0.1662, 0.0559], ["Ga", 0.3332, 0.4992, 0.0559], ["Ga", 0.4995, 0.8331, 0.0561], ["Ga", 0.4993, 0.333, 0.0559], ["Ga", 0.6663, 0.6658, 0.0558], ["Ga", 0.833, 0.0, 0.0564], ["Ga", 0.666, 0.1666, 0.0562], ["Ga", 0.8323, 0.4996, 0.0561], ["Ga", 0.9991, 0.8329, 0.0555], ["Ga", 0.0003, 0.3331, 0.0561], ["N", 0.0, 0.5, 0.0701], ["N", 0.1667, 0.8333, 0.0701], ["N", 0.0, 0.0, 0.0701], ["N", 0.1667, 0.3333, 0.0701], ["N", 0.3333, 0.6667, 0.0701], ["N", 0.3333, 0.1667, 0.0701], ["N", 0.5, 0.5, 0.0701], ["N", 0.6667, 0.8333, 0.0701], ["N", 0.5, 0.0, 0.0701], ["N", 0.6667, 0.3333, 0.0701], ["N", 0.8333, 0.6667, 0.0701], ["N", 0.8333, 0.1667, 0.0701], ["Ga", 0.0, 0.5, 0.1125], ["Ga", 0.1667, 0.8333, 0.1125], ["Ga", 0.0, 0.0, 0.1125], ["Ga", 0.1667, 0.3333, 0.1125], ["Ga", 0.3333, 0.6667, 0.1125], ["Ga", 0.3333, 0.1667, 0.1125], ["Ga", 0.5, 0.5, 0.1125], ["Ga", 0.6667, 0.8333, 0.1125], ["Ga", 0.5, 0.0, 0.1125], ["Ga", 0.6667, 0.3333, 0.1125], ["Ga", 0.8333, 0.6667, 0.1125], ["Ga", 0.8333, 0.1667, 0.1125], ["N", 0.1667, 0.6667, 0.1263], ["N", 0.3333, 1.0, 0.1263], ["N", 0.1667, 0.1667, 0.1263], ["N", 0.3333, 0.5, 0.1263], ["N", 0.5, 0.8333, 0.1263], ["N", 0.5, 0.3333, 0.1263], ["N", 0.6667, 0.6667, 0.1263], ["N", 0.8333, 1.0, 0.1263], ["N", 0.6667, 0.1667, 0.1263], ["N", 0.8333, 0.5, 0.1263], ["N", 0.0, 0.8333, 0.1263], ["N", 1.0, 0.3333, 0.1263], ["Ga", 0.1667, 0.6667, 0.1687], ["Ga", 0.3333, 1.0, 0.1687], ["Ga", 0.1667, 0.1667, 0.1687], ["Ga", 0.3333, 0.5, 0.1687], ["Ga", 0.5, 0.8333, 0.1687], ["Ga", 0.5, 0.3333, 0.1687], ["Ga", 0.6667, 0.6667, 0.1687], ["Ga", 0.8333, 1.0, 0.1687], ["Ga", 0.6667, 0.1667, 0.1687], ["Ga", 0.8333, 0.5, 0.1687], ["Ga", 0.0, 0.8333, 0.1687], ["Ga", 1.0, 0.3333, 0.1687], ["N", 0.0, 0.5, 0.1825], ["N", 0.1667, 0.8333, 0.1825], ["N", 0.0, 0.0, 0.1825], ["N", 0.1667, 0.3333, 0.1825], ["N", 0.3333, 0.6667, 0.1825], ["N", 0.3333, 0.1667, 0.1825], ["N", 0.5, 0.5, 0.1825], ["N", 0.6667, 0.8333, 0.1825], ["N", 0.5, 0.0, 0.1825], ["N", 0.6667, 0.3333, 0.1825], ["N", 0.8333, 0.6667, 0.1825], ["N", 0.8333, 0.1667, 0.1825], ["Ga", 0.0, 0.5, 0.2249], ["Ga", 0.1667, 0.8333, 0.2249], ["Ga", 0.0, 0.0, 0.2249], ["Ga", 0.1667, 0.3333, 0.2249], ["Ga", 0.3333, 0.6667, 0.2249], ["Ga", 0.3333, 0.1667, 0.2249], ["Ga", 0.5, 0.5, 0.2249], ["Ga", 0.6667, 0.8333, 0.2249], ["Ga", 0.5, 0.0, 0.2249], ["Ga", 0.6667, 0.3333, 0.2249], ["Ga", 0.8333, 0.6667, 0.2249], ["Ga", 0.8333, 0.1667, 0.2249], ["N", 0.1667, 0.6667, 0.2388], ["N", 0.3333, 1.0, 0.2388], ["N", 0.1667, 0.1667, 0.2388], ["N", 0.3333, 0.5, 0.2388], ["N", 0.5, 0.8333, 0.2388], ["N", 0.5, 0.3333, 0.2388], ["N", 0.6667, 0.6667, 0.2388], ["N", 0.8333, 1.0, 0.2388], ["N", 0.6667, 0.1667, 0.2388], ["N", 0.8333, 0.5, 0.2388], ["N", 0.0, 0.8333, 0.2388], ["N", 1.0, 0.3333, 0.2388], ["H", 0.3333, 1.0, 0.2608], ["H", 0.1667, 0.1667, 0.2608], ["H", 0.3333, 0.5, 0.2608], ["H", 0.5, 0.8333, 0.2608], ["H", 0.6667, 0.6667, 0.2608], ["H", 0.6667, 0.1667, 0.2608], ["H", 0.8333, 0.5, 0.2608], ["H", 0.0, 0.8333, 0.2608], ["H", 1.0, 0.3333, 0.2608], ["O", 0.1711, 0.3114, 0.9601], ["Ca", 0.316, 0.4905, 0.9301], ["O", 0.0172, 0.5403, 0.7613], ["O", 0.3066, 0.4683, 0.7424], ["O", 0.5168, 0.6197, 0.6943], ["O", 0.4254, 0.1763, 0.7733], ["Zr", 0.0051, 0.5097, 0.8066], ["O", 0.809, 0.6375, 0.9585], ["O", 0.8443, 0.7433, 0.8636], ["O", 0.5803, 0.9657, 0.7954], ["O", 0.9993, 0.6925, 0.8104], ["O", 0.6587, 0.9877, 0.9039], ["Zr", 0.4185, 0.8238, 0.8218], ["Zr", 0.1537, 0.6443, 0.9375], ["Zr", 0.3381, 0.9802, 0.9349], ["O", 0.7701, 0.4337, 0.8065], ["O", 0.9798, 0.0155, 0.9604], ["O", 0.1742, 0.8259, 0.96], ["Ca", 0.7326, 0.1864, 0.8092], ["Ca", 0.0155, 0.3033, 0.6735], ["O", 0.4958, 0.4242, 0.8307], ["Ca", 0.2575, 0.6393, 0.7609], ["O", 0.8786, 0.98, 0.8234], ["Zr", 0.4795, 0.802, 0.8857], ["O", 0.2123, 0.0542, 0.7171], ["O", 0.1574, 0.9915, 0.9145], ["Zr", 0.1725, 0.7028, 0.6671], ["Zr", 0.0356, 0.1629, 0.8066], ["Ca", 0.8317, 0.5086, 0.6799], ["O", 0.2157, 0.6277, 0.8088], ["Zr", 0.8209, 0.9721, 0.7294], ["O", 0.7803, 0.7317, 0.8007], ["Ca", 0.91, 0.3161, 0.7454], ["O", 0.1357, 0.0267, 0.8184], ["O", 0.4987, 0.4928, 0.9583], ["O", 0.6866, 0.2454, 0.7587], ["O", 0.1067, 0.8552, 0.8637], ["O", 0.134, 0.2915, 0.838], ["O", 0.6566, 0.4928, 0.9121], ["Zr", 0.5775, 0.3108, 0.7344], ["O", 0.8381, 0.0317, 0.7703], ["O", 0.842, 0.3199, 0.6984], ["O", 0.2936, 0.8747, 0.7558], ["O", 0.6753, 0.8291, 0.9611], ["Ca", 0.4042, 0.4096, 0.6685], ["O", 0.8197, 0.841, 0.9134], ["O", 0.3697, 0.2174, 0.6463], ["O", 0.6798, 0.8293, 0.6469], ["O", 0.5335, 0.1534, 0.7056], ["O", 0.0505, 0.8635, 0.7616], ["Ca", 0.5087, 0.8132, 0.6775], ["Ca", 0.7587, 0.4863, 0.8579], ["O", 0.5949, 0.8332, 0.8474], ["Ca", 0.3442, 0.5019, 0.8286], ["O", 0.458, 0.9597, 0.8633], ["O", 0.3069, 0.8093, 0.9105], ["Ca", 0.531, 0.0131, 0.7471], ["Zr", 0.9581, 0.829, 0.827], ["Zr", 0.6639, 0.6697, 0.9348], ["O", 0.5123, 0.667, 0.9097], ["O", 0.6948, 0.5026, 0.7187], ["Zr", 0.1361, 0.153, 0.933], ["Zr", 0.2402, 0.0004, 0.7836], ["O", 0.1444, 0.5141, 0.9071], ["Ca", 0.3442, 0.0514, 0.6746], ["Zr", 0.1439, 0.8511, 0.7256], ["O", 0.329, 0.1563, 0.9587], ["Ca", 0.3122, 0.0534, 0.8556], ["Ca", 0.8456, 0.6233, 0.7678], ["O", 0.5163, 0.0103, 0.6501], ["Zr", 0.9849, 0.8175, 0.8985], ["Zr", 0.8142, 0.4627, 0.9336], ["O", 0.4797, 0.9953, 0.961], ["O", 0.6814, 0.3236, 0.6496], ["Zr", 0.6348, 0.1476, 0.8775], ["O", 0.8867, 0.8648, 0.7064], ["O", 0.1719, 0.1798, 0.7736], ["O", 0.0293, 0.6914, 0.6983], ["O", 0.3287, 0.6808, 0.6478], ["O", 0.829, 0.1611, 0.648], ["O", 0.3166, 0.3029, 0.9114], ["Zr", 0.6858, 0.8418, 0.7937], ["O", 0.9802, 0.6421, 0.9104], ["O", 0.7912, 0.1552, 0.8558], ["Zr", 0.5603, 0.3446, 0.8031], ["O", 0.1815, 0.8573, 0.6454], ["O", 0.295, 0.6347, 0.9619], ["O", 0.6492, 0.3339, 0.9594], ["O", 0.3372, 0.6696, 0.8579], ["O", 0.3056, 0.8253, 0.6988], ["O", 0.8294, 0.6642, 0.6464], ["Zr", 0.8022, 0.014, 0.9367], ["Zr", 0.8481, 0.8357, 0.6644], ["O", 0.3189, 0.9364, 0.8149], ["O", 0.5764, 0.4595, 0.767], ["O", 0.4717, 0.6973, 0.7959], ["O", 0.2029, 0.3604, 0.6485], ["O", 0.4117, 0.3376, 0.7155], ["O", 0.9979, 0.9948, 0.6459], ["O", 0.7763, 0.3336, 0.8999], ["O", 0.9773, 0.5, 0.9609], ["O", 0.5847, 0.232, 0.8432], ["O", 0.9649, 0.4776, 0.8501], ["Ca", 0.801, 0.9581, 0.8683], ["O", 0.0183, 0.189, 0.7195], ["Zr", 0.2119, 0.2377, 0.7335], ["Zr", 0.5199, 0.5611, 0.7336], ["Zr", 0.4844, 0.317, 0.9304], ["O", 0.8139, 0.1581, 0.9615], ["O", 0.9734, 0.131, 0.9082], ["O", 0.9628, 0.3006, 0.7949], ["Zr", 0.6845, 0.171, 0.6746], ["Ca", 0.1407, 0.6662, 0.8686], ["O", 0.4685, 0.1503, 0.9074], ["Ca", 0.9986, 0.3226, 0.8762], ["O", 0.6565, 0.7773, 0.7486], ["O", 0.6838, 0.0031, 0.7075], ["O", 0.0176, 0.5131, 0.6497]]}, "definitions": "The barrier for holes is the channel's valence edge less the insulator's, and that for electrons is the insulator's conduction edge less the channel's. By our own rule, the glass's valence edge passes over one filled level for every 20 anions, which in oxides usually puts it 0.2 to 0.7 eV under the highest, and with nitrogen can put it further. Its conduction edge passes over up to as many empty levels that are spread over fewer than ten atoms.", "run_times": ["r²SCAN and HSE06 on the channel's crystal (4 atoms): 11 s on 16 vCPUs (Intel Xeon).", "melt, quench and vibrations of the glass with PET-MAD, 6 runs (104 atoms): 931 to 984 s each on 4 vCPUs (Intel Xeon).", "r²SCAN relaxation of the glass in the DFT code, 6 runs (104 atoms): 106 to 472 s each on 16 vCPUs (AMD EPYC, Intel Xeon).", "levels of the glass in the DFT code, once with HSE06 and twice with dielectric-dependent PBE0, 6 runs (104 atoms): 231 to 384 s each on 16 vCPUs (AMD EPYC).", "melt and quench of the insulator on the channel with PET-MAD, 10 runs (286 atoms): 710 to 1,575 s each on 16 vCPUs (AMD EPYC, Intel Xeon).", "r²SCAN relaxation of the stack in the DFT code, 10 runs (376 atoms): 304 to 622 s each on 16 vCPUs (AMD EPYC, Intel Xeon)."]}